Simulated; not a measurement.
{"formula": "Ba2CaPd4Ge3", "space_group": "P-4m2", "property": "optical response and colour of a metal", "method": {"name": "r²SCAN", "program": "dft", "known_error": "In our tests on 21 metals, its reflectance near 633 nm missed the measured one by 4 percentage points in the median, but by 19 to 28 in copper, TiN and AuAl₂, and in an earlier test by 38 in VN."}, "notes": ["The spectrum is that of independent particles, without local fields or spin–orbit coupling. The free electrons' damping isn't calculated, but taken as 0.1 eV. The transitions between bands are smeared by 0.1 eV, and their lifetimes, which would smooth peaks and dips, are left out.", "A reflectance is a flat surface's at normal incidence, and the colour is that of its mirror reflection in daylight. They and ε are means over polarisations. The film is free-standing and has that mean ε, and the sunlight is AM1.5G. The sphere is far smaller than the wavelength, and a value for a range is a mean over photon energy. The dip is the lowest clear local minimum from 390 to 750 nm, and its place is only rough.", "The lowest plasmon is taken as the first energy at which ε₁ rises through zero with an ε₂ under 2, or under 5 if that zero is sharp. The strongest peak of energy loss can lie far higher. Over 8 eV ε₁ often grazes zero, so the plasmon can be many eV wide, and another zero could have counted. Its energy hasn't been tested against measurement."], "structure": {"cell": {"a": 4.493, "c": 11.007}, "sites": [["Ba", "2g", 0, 0.5, 0.2627], ["Ca", "1a", 0, 0, 0], ["Pd", "1c", 0.5, 0.5, 0.5], ["Pd", "1d", 0, 0, 0.5], ["Pd", "2g", 0, 0.5, 0.8468], ["Ge", "1b", 0.5, 0.5, 0], ["Ge", "2g", 0, 0.5, 0.6118]], "relaxed_in": "r²SCAN", "starting_structure": "a calculated one from the Alexandria database"}, "values": {"unscreened_plasma_energy_of_free_electrons_eV": 3.22, "least_unscreened_plasma_energy_over_polarisations_eV": 2.17, "polarisation_of_plasmon_and_onset": "across c", "lowest_plasmon_eV": 12.08, "interband_onset_eV": null, "reflectance_percent": {"450 nm": 40, "550 nm": 38, "633 nm": 54, "650 nm": 56}, "permittivity_at_633_nm": {"ε1": -4.6, "ε2": 9.2}, "dip_in_reflectance": {"wavelength_nm": 520, "reflectance_percent": 33}, "interband_ε2": {"0.5 eV": 63, "0.75 eV": 51, "1 eV": 24, "1.25 eV": 17, "1.5 eV": 16, "2 eV": 8.2, "3 eV": 9.2, "5 eV": 5.6}, "plasmonic_quality_−ε1/ε2_at_633_nm": 0.5, "colour_CIELAB": {"L*": 70, "a*": 14, "b*": 2, "C*": 14}, "sunlight_absorbed_by_an_opaque_piece_percent": 46, "daylight_through_a_10_nm_film_percent": 48, "width_of_hyperbolic_range_eV": 0.0, "absorption_of_a_small_sphere_in_water_um2_per_um3": {"400 to 700 nm": 23, "700 to 1350 nm": 8.7}, "mean_interband_ε2_from_800_to_2500_nm": 32}, "ground_state": {"method": "r²SCAN", "program": "dft", "energy_above_hull_meV_per_atom": 108, "magnetic_order": "none"}, "notes_on_the_results": {"notes": ["The free electrons' plasma energy is 3.22 eV (3.6 across c and 2.2 along c). The plasmon is given for light polarised across c, where the crystal conducts best. That polarisation's ε₁ first rises through zero at 1.50 eV, but with an ε₂ of 9.1 that is too damped to count as a plasmon. The lowest zero that is sharp, or has little loss, is the plasmon at 12.08 eV.", "Up to 8 eV, the mean ε₂ of the transitions between bands has a local peak of 10 at 2.8 eV. For light polarised across c, the ε₂ of the transitions between bands is already over 1 at 0.3 eV, the lowest energy that is looked at, so no onset is given. A clear window, in which it stays under 1 just above the plasmon, is looked for only where the plasmon lies under 5 eV.", "At 633 nm, by axis, ε is −0.96 + 9.8i across c and −12 + 8.1i along c. Depending on the polarisation, it reflects 44% across c and 75% along c, a contrast of 31 points.", "Between 0.5 and 5 eV, a small sphere of it in water absorbs with its most prominent peak at 2.23 eV, where its cross-section for each volume is 31 μm² per μm³ and ε is −3.3 + 4.5i for the polarisation that absorbs most. By 5 eV that cross-section has risen further, to 71. The sphere's plasmon needs ε₁ near −3.5 and a small ε₂.", "From 4.69 eV to 5.36 eV, ε₁ is negative for one polarisation and positive for another, and that is the widest of several such stretches. But to count as hyperbolic it has to be larger in size than ε₂ in both, and no such range is 0.05 eV wide. Within that stretch it comes nearest at 5.12 eV, where ε is 0.92 + 6.0i across c and −1.6 + 4.6i along c."]}, "run_times": {"this_property": ["r²SCAN single point with independent-particle optics (10 atoms, 256 k-points, 128-point k-mesh for the optics, 173 bands, k·p interpolation between the k-points): 4.0 min on 4 vCPUs (Intel Xeon)."]}}